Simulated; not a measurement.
{"formula": "TbTiGe", "space_group": "P4/nmm", "property": "magnetic moments under pressure", "method": {"name": "r²SCAN, from cells of slightly less and more volume with the shape and atoms relaxed, at 0 K", "program": "our DFT code", "known_error": "In our tests of r²SCAN on three strongly magnetic metals, the net moment's fall with pressure was within 12% of the measured one in two of them, but three times too small in YFe₂, and in 29 crystals whose d ln m/d ln V was 1 or more, another meta-GGA found no magnetic order in half, and typically differed by a factor of two in the rest; none of those tests used our PAW files with 4f in the core."}, "notes": ["The remaining notes are on the crystal's structure and ground state.", "Tb is calculated as trivalent, with its 4f electrons held in the core, so their moment and levels are left out. Its PAW file is pslibrary's, regenerated with an added f projector that was set by agreement with VASP.", "r²SCAN can give a metal moments that are too large, or that the real one lacks, and can choose the wrong order."], "structure": {"origin_choice": 2, "cell": {"a": 4.044, "c": 7.764}, "sites": [["Tb", "2c", 0.25, 0.25, 0.3484], ["Ti", "2a", 0.75, 0.25, 0], ["Ge", "2c", 0.25, 0.25, 0.7601]], "relaxed_in": "r²SCAN", "starting_structure": "a measured one from the Crystallography Open Database"}, "values": {"log_moment_slope_with_log_volume": 0.36, "hydrostatic_bulk_modulus_GPa": 91.8}, "ground_state": {"method": "r²SCAN", "program": "our DFT code", "energy_above_hull_meV_per_atom": 0, "magnetic_order_without_4f_moments": "ferromagnetic"}, "notes_on_the_results": {"notes": ["With 2% less and more volume (steps of 0.02 in ln V), and the shape and atoms relaxed, in the same magnetic order, the pressure changes by +1.92 and −1.75 GPa, which is a bulk modulus of 91.8 GPa. Each 1% of volume changes a by 0.32% and c by 0.36%.", "The integral of the spin density's size, which is 0.49 μB per atom, changes by −0.74% when squeezed and by +0.70% when stretched, so d ln m/d ln V is 0.36. The net moment changes by −0.002 and +0.003 μB per formula unit."]}, "run_times": {"this_property": ["Our DFT code, r²SCAN relaxation in a fixed cell, 5 runs (6 atoms, 720 k-points, spin-polarised): from 18 s (2 steps) to 31 s (4 steps) on 16 vCPUs (AMD EPYC), summing to 2.0 min."]}}